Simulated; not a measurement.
{"formula": "Bi4Ge3O12", "space_group": "I-43d", "property": "the elastic constants, and the bulk, shear and Young's moduli", "method": {"name": "small strains, starting from the crystal as relaxed in optB86b-vdW", "program": "VASP 6.6.1", "run_in": "optB86b-vdW", "as_run": ["VASP strained the relaxed crystal, in optB86b-vdW."], "in_general": "The cell is strained slightly along each independent direction, its atoms are relaxed, and the elastic constants are read from the stresses, in the ground state's own method and magnetic order. The moduli are Hill's means for a dense polycrystal at 0 K. They say how a perfect crystal gives at first, and nothing of when it yields or breaks. Our DFT code, VASP or ABINIT gives the forces and stresses, and our own scripts fit the constants to them. Outside our DFT code they also relax the atoms, and they correct VASP's stress for its cutoff."}, "notes": ["VASP strained the relaxed crystal, in optB86b-vdW."], "values": {"bulk_modulus_in_GPa": 58, "shear_modulus_in_GPa": 43, "Young's_modulus_in_GPa": 103}, "structure": {"cell": {"a": 10.532}, "sites": [["Bi", "16c", 0.0842, 0.0842, 0.0842], ["Ge", "12a", 0.375, 0, 0.25], ["O", "48e", 0.0402, 0.1253, 0.6767]], "relaxed_in": "optB86b-vdW", "starting_structure": "a measured one from the Crystallography Open Database"}, "notes_on_the_results": {"notes": ["Elastic constants in GPa (atoms relaxed under strains of about 1%): C₁₁ = 120, C₁₂ = 27.1, C₄₄ = 41.0.", "A polycrystal, by Hill's mean: bulk modulus 57.9 GPa, shear modulus 43.0 GPa, Young's modulus 103 GPa, Poisson's ratio 0.20."]}, "run_times": {"this_calculation": ["The learned potential PET-OMat, finite-difference Hessian to precondition DFT's relaxation, 3 runs (38 atoms): 9 to 17 s each on 4 vCPUs (AMD EPYC), summing to 42 s.", "VASP, optB86b-vdW relaxation in a fixed cell for the elastic constants, 3 runs (38 atoms, 32 k-points): from 4.8 min (2 steps) to 22 min (4 steps) on 32 vCPUs (AMD EPYC), summing to 42 min.", "Together these used 22 vCPU-hours."]}}